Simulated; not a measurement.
{"formula": "IrPdB", "space_group": "Fdd2", "property": "electron–phonon coupling and superconductivity", "method": {"name": "Harmonic phonons and their coupling to the electrons by linear response in r²SCAN, without spin–orbit coupling, and then the isotropic Eliashberg equations, with an assumed μ* of 0.13, the conventional value (arXiv:cond-mat/9604124), which we take at the phonons' root mean square energy", "program": "dft", "known_error": "In our tests on 39 superconductors it gave 0.3 to 5.5 times the measured transition temperature, and typically 1.3 times, on 20 its λ was typically 1.5 times the value inferred from experiment, and a few metals that hardly superconduct, or don't, got transitions of up to 12 K."}, "notes": ["The mesh of phonons stands for a supercell 11 Å wide. The electrons' smearing of 0.4 eV, with which the phonons were calculated, can hide a weak charge-density wave. For the sums over the Fermi surface, the phonons and their coupling were interpolated onto a much denser mesh.", "Spin–orbit coupling is left out, which may matter with Ir.", "A transition temperature of zero means that none was found down to 0.1 K.", "Our own script gets the gap at 0 K, which is Δ and not 2Δ, from the isotropic transition by Mitrović's fit, the coherence length from that gap, and the penetration depth from λ and the plasma energy, as means over directions for a crystal without defects."], "caution": "Some of these results are doubtful; see the notes after them.", "structure": {"cell": {"a": 8.793, "b": 10.174, "c": 6.645}, "sites": [["Ir", "16b", 0.0121, 0.1328, 0], ["Pd", "16b", 0.0878, 0.1148, 0.5909], ["B", "16b", 0.0604, 0.236, 0.2679]], "relaxed_in": "r²SCAN", "starting_structure": "a measured one from the Crystallography Open Database"}, "values": {"electron_phonon_coupling_lambda": 0.38, "lambda_by_the_element_that_moves": {"Ir": 0.15, "Pd": 0.17, "B": 0.06}, "three_lowest_branches_share_of_lambda_percent": 30, "most_strongly_coupled_share_of_the_zone_that_gives_half_of_lambda_percent": 45, "superconducting_temperature_K": 0.16, "superconducting_temperature_at_other_mu_star_K": {"0.10": 0.4, "0.16": 0}, "superconducting_temperature_anisotropic_K": 0.17, "superconducting_temperature_by_mcmillans_formula_K": 0.18, "superconducting_temperature_by_allen_and_dynes_formula_K": 0.18, "superconducting_gap_meV": 0.024, "london_penetration_depth_nm": 69, "coherence_length_nm": 2300, "sommerfeld_coefficient_with_phonon_enhancement_mJ_per_K2_per_mol_of_formula_units": 4.0, "states_of_both_spins_at_fermi_level_per_eV_per_atom": 0.41, "plasma_energy_eV": 3.4, "root_mean_square_fermi_speed_1e6_m_per_s": 0.36, "coupling_weighted_logarithmic_mean_phonon_energy_meV": 14, "coupling_weighted_root_mean_square_phonon_energy_meV": 25, "lambda_times_mean_square_phonon_energy_meV2": 240, "phonon_energy_below_which_half_of_lambda_lies_meV": 13, "highest_phonon_energy_meV": 89}, "ground_state": {"method": "r²SCAN", "program": "dft", "energy_above_hull_meV_per_atom": 0, "magnetic_order": "none"}, "notes_on_the_results": {"notes": ["The anisotropic transition temperature is from equations that let the gap vary over the Fermi surface, and follow the density of states away from the Fermi level. At a quarter of that temperature, the middle 90% of the states at the Fermi level have gaps of 0.019 to 0.031 meV, a spread of 44% of their mean. With a transition under 1 K, that spread is unsure, and isn't among the values.", "With an eighth of the points on the mesh for the Fermi surface, λ comes out within 1%, and the transition within 0.1 K. The full mesh's density of states is within 3% of the converged one. The phonons' own mesh wasn't refined."]}, "run_times": {"this_property": ["r²SCAN single point, 2 runs (12 atoms): 16 s (4×4×4 k-mesh) and 48 s (576 k-points) on 4 vCPUs (Intel Xeon).", "r²SCAN relaxation (12 atoms, 288 k-points, 3 steps): 10 s on 16 vCPUs (Intel Xeon).", "r²SCAN DFPT electron–phonon coupling with its ground state, Boltzmann resistivity and Eliashberg equations (12 atoms, 6×6×6 k-mesh, 2×2×2 q-mesh, 16×16×16 fine k- and q-mesh): 27 min on 60 vCPUs (Intel Xeon).", "Together these used 27 vCPU-hours."]}}